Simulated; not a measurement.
{"material": "amorphous Ni₅₅N₃₁Si₁₄", "nominal_atomic_percent": {"N": 31.0, "Ni": 55.0, "Si": 14.0}, "how_its_cells_were_made": "The learned potential PET-MAD-S 1.6 cooled 6 melts of about 100 atoms (starting temperature 2000 to 2200 K) at 44 to 49 K/ps, with its pressure corrected to DFT's, to 45% of their starting temperature, and then to 300 K in a few ps. VASP, in r²SCAN at one k-point, without spin, then relaxed each glass's atoms and volume at 0 K. Springs keep nitrogen atoms from pairing while a cell is hot, so a real melt might lose that nitrogen as gas. So fast a quench leaves more disorder than a real glass has, and the composition may really crystallise or unmix. A quench can leave far fewer Si–N bonds than a sputtered film has.", "cell": "Number 3 of 6. One cell's values scatter about the glass's.", "atoms_in_the_cell": {"N": 30, "Ni": 54, "Si": 14}, "structure": {"method": "A learned potential's quench, relaxed in r²SCAN by VASP.", "cubic_cell_side_angstrom": 10.078, "positions_angstrom": {"N": [[4.88, 9.99, 7.09], [4.52, 9.56, 1.88], [2.22, 7.74, 4.04], [0.98, 4.72, 9.22], [9.01, 7.05, 7.99], [6.92, 7.7, 2.38], [4.59, 2.56, 7.77], [0.04, 1.43, 0.07], [5.98, 7.66, 8.38], [4.9, 7.44, 3.63], [3.17, 5.29, 2.94], [3.72, 5.8, 5.55], [9.64, 6.94, 3.28], [9.33, 0.24, 4.3], [6.06, 4.99, 7.39], [6.36, 3.88, 1.55], [1.67, 7.46, 1.1], [3.58, 8.8, 9.21], [1.18, 5.75, 6.43], [6.73, 5.57, 4.67], [1.88, 1.43, 2.51], [2.35, 0.76, 7.57], [1.85, 3.2, 5.63], [3.78, 3.14, 0.18], [3.57, 6.04, 8.39], [5.46, 0.87, 9.74], [3.78, 1.45, 5.0], [4.73, 6.88, 0.77], [7.1, 8.29, 5.25], [2.6, 8.13, 6.72]], "Ni": [[7.62, 10.04, 5.0], [5.37, 4.79, 5.73], [4.53, 4.36, 8.12], [1.3, 4.02, 7.49], [0.1, 2.04, 1.87], [7.62, 2.51, 2.09], [9.13, 2.0, 4.81], [7.09, 3.72, 8.04], [7.68, 3.96, 5.49], [1.38, 4.73, 2.55], [9.96, 10.03, 6.11], [9.43, 5.74, 6.84], [0.9, 3.0, 9.79], [8.7, 2.0, 9.03], [1.87, 0.76, 0.72], [0.02, 8.03, 1.82], [6.28, 8.76, 6.89], [7.18, 6.26, 8.03], [5.89, 0.79, 2.74], [10.06, 8.53, 8.11], [7.23, 4.81, 0.3], [1.59, 8.69, 9.9], [4.54, 4.3, 2.05], [0.77, 6.01, 0.42], [8.42, 7.94, 6.46], [0.78, 0.77, 8.47], [3.07, 2.07, 8.86], [0.27, 4.17, 5.34], [6.77, 4.42, 3.24], [7.48, 1.66, 6.76], [2.33, 8.73, 2.3], [8.81, 6.96, 9.8], [8.61, 5.88, 4.41], [0.93, 0.24, 3.56], [9.37, 4.25, 1.23], [7.07, 0.54, 0.64], [2.88, 4.3, 4.53], [2.79, 4.58, 9.68], [9.48, 8.47, 4.28], [3.48, 0.65, 3.34], [1.4, 2.61, 3.89], [3.48, 2.83, 6.37], [2.69, 2.83, 1.59], [9.33, 9.85, 0.05], [0.77, 6.47, 4.6], [9.24, 4.61, 8.95], [5.32, 0.67, 5.4], [3.01, 6.28, 1.35], [4.7, 2.72, 4.04], [2.07, 0.97, 5.69], [5.5, 2.56, 0.65], [7.2, 8.7, 9.26], [8.38, 6.2, 2.0], [8.6, 0.3, 2.59]], "Si": [[9.13, 3.22, 7.1], [7.95, 8.59, 1.33], [6.52, 7.2, 4.05], [4.01, 0.03, 0.29], [5.66, 1.22, 8.01], [3.51, 6.63, 4.06], [4.49, 7.27, 9.22], [5.19, 7.94, 2.01], [8.43, 10.07, 7.89], [6.86, 2.12, 4.33], [3.32, 9.42, 7.6], [1.73, 8.77, 5.33], [9.29, 3.82, 3.36], [2.77, 6.39, 6.88]]}}, "density": {"method": "The volume that VASP's r²SCAN gave after the learned potential's quench.", "known_error": "Against 31 measured amorphous metals it was 3% high on average, and its root-mean-square error in a change was 9%.", "g_per_cm3": 6.46}, "resistivity": {"method": "Calculated by the Kubo–Greenwood formula, in r²SCAN without spin, by our plane-wave PAW DFT code, at 500 eV on a shifted 3×3×3 mesh. The formula's delta function is broadened to a half-width of 0.1 eV at 1/e of its height. The conductivity is averaged over the axes. The structure is VASP's relaxed one, with no thermal motion, so the temperature enters only by the Fermi function. Spin–orbit coupling, localisation beyond the cell, and a real sample's impurities, voids and surfaces are left out.", "known_error": "It narrowly missed our bar on 93 measured amorphous metals with under 40% of Mn, Fe and Co. It was about 10% low on average, and the root-mean-square error of the logarithm was 26% (32% among films), against 53% for one constant. By a split made afterwards, the 71 that are based on transition metals give 21% against 28%, with 83% of clearly different pairs in the right order, where our bar is 85%. All ten that measure over 300 µΩ cm came out at 0.4 to 0.7 of that. Only one of the 93 held nitrogen, and none was a boride or phosphide of an early transition metal.", "cautions": ["Some of these results are doubtful; see the notes after them."], "at_300_k_microohm_cm": 273.0, "at_other_broadenings_microohm_cm": {"0.05 eV": 285.0, "0.2 eV": 259.0, "0.4 eV": 245.0}, "notes_on_the_results": {"cautions": ["In this cell, the program found no broadening at which the conductivity is level at 300 K.", "The ten checked alloys that were calculated at over 200 µΩ cm came out at 0.5 to 1.4 of their measured values, and mostly too low."]}}, "density_of_states": {"method": "Our sums over the same levels, in r²SCAN without spin, by our plane-wave PAW DFT code, each broadened by exp(−x²/s²) with s = 0.15 eV, and counting both spins.", "known_error": "It wasn't checked against measurements. A measured Sommerfeld coefficient is larger than the bare one, by the electrons' coupling to vibrations and spins.", "at_the_fermi_level_per_ev_and_atom": 0.52}, "run_times": ["r²SCAN ground state and Kubo–Greenwood sums in our DFT code (98 atoms): 127 s on 16 vCPUs (AMD EPYC)."]}